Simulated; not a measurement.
{"what": "The least recoil energy that knocks Si off a surface, as in sputtering and in the ion step of plasma atomic layer etching", "surface": "bare β-Si₃N₄(10-10), then modified (2 N replaced by 3 O: 1 in the cell, or 0.8 per nm²)", "kick": "It's given to the Si atom, along the outward normal.", "series": "Other records change the material, its ending, the modifier, its coverage, the kicked atoms or the angle.", "method": "Born–Oppenheimer molecular dynamics in plane-wave PAW DFT, with r²SCAN in VASP, a cutoff of 400 eV and no dipole correction. It has Γ alone, Gaussian smearing of 0.08 eV, whose free energy it follows, and the PAW files H, N, O and Si.", "search": "The kicked atoms are given one common velocity, and the rest start still, at 0 K. Velocity Verlet moves them on VASP's forces, with no thermostat and a time step that keeps each move under about 0.1 Å. As bonds stretch, the electrons are solved again from spin-polarised starts, and a lower state is taken. A trial near the threshold then goes back to about where that state became the lower. The energy that it still gains is added to the outward motion of the kicked atoms and their ligands. A trial ends once the leading atom has turned back, or has come clear, with whatever it carries, by 2.5 Å more than the covalent radii's sum and at least 4 Å, or by 0.8 Å less once it's over the whole slab and pulled by under 0.2 eV/Å. One that does neither in 1.6 ps or 700 steps, or that nears the slab's next image, counts as not leaving. One that is clear counts as leaving if it has energy to spare. That is its kinetic energy along the normal, less the binding that remains and the numerical drift of the total energy, of which a hot molecule, or one with atoms that weren't kicked, is charged only its rise's share. The binding comes from the slab and the fragment calculated apart, each neutral and as it stands. Kicks are tried until one that takes it off and one that doesn't lie within 6%. That assumes that a stronger kick never does less, which can fail where the atom runs into others or can take them with it. Where that seemed likely, a weaker kick was tried too.", "limits": "This is one site and one direction, and counts only the first flight. What leaves is taken to be neutral, and the electrons stay in their lowest state that was found. Their total spin is free to change, which a real flight may be too quick for, and would then cost more. There are no vibrations, which would spread the threshold, and no spin–orbit coupling, which would lower it for a heavy open-shell atom. It isn't the ion energy at which sputtering begins, since an ion passes on only part of its energy, and that has to be turned outwards.", "check_against_measurements": "Three thresholds in r²SCAN were checked against electron-beam damage. A threshold's largest part is the energy to free an atom, which was checked by 24 elements' cohesive energies, without zero-point or spin–orbit terms. In r²SCAN those are a mean of 0.36 eV (6%) off, and the differences between elements 0.51 eV (25%), of which 94% have the right sign. The three thresholds meet the marks that were set beforehand, and those differences miss theirs, of 20%. Neither check has a surface of this sort, so it's unchecked.", "slab": "H₁₂N₄₆O₃Si₃₆, over 132 Å². The slab was cut from the bulk crystal, with six planes of Si. Its lowest layers are held at the bulk's places, and their cut bonds are capped with H. Its top was annealed with the learned potential PET-MAD-S 1.6, and r²SCAN+rVV10 then chose among several forms. Of the surface before its modification: This is the cleaved face, on which half of the threefold Si atoms have sunk towards a fourth N. It has states in the gap. The modified layer is the lowest, in r²SCAN+rVV10 in our DFT code, of those that learned potentials proposed after 4,853 trial structures. A plasma leaves a layer that is less ordered, and often thicker. Its lattice is r²SCAN+rVV10's, from our DFT code. Its free atoms were relaxed in r²SCAN in VASP, to a largest force of 0.04 eV/Å.", "threshold_in_r²SCAN": {"eV": 21.7, "between_eV": [21.1, 22.26], "found": "as the middle of those two kicks, to within 2.7%", "the_Si_leaves_just_above_it_as": "Si", "ratio_to_the_frozen_removal_energy": 1.29}, "the_kicked_atoms": {"about": "In r²SCAN, before the kick. Bonds are judged by distance, up to 1.25 times the covalent radii's sum, but none is counted between a compound's cations, and only one for an H on a non-metal. Bader's charges scatter by about 0.1 e between like atoms.", "kicked_mass_Da": 28.1, "depth_of_the_Si_under_the_highest_atom_Å": 2.2, "bonds_to_the_rest_Å": {"Si–N": [1.72, 1.73, 1.75], "Si–O": [1.63]}, "Bader_charges_e": {"the_kicked_Si": 3.11, "mean_of_the_atoms_that_hold_it": {"N": -2.3, "O": -1.62}}, "the_slab's_gap_on_these_k_points_eV": 2.25}, "frozen_removal_energy": {"about": "The energy to take the kicked atoms far away with every atom frozen, theirs and the slab's, as single points on the r²SCAN structure. The slab and the free atoms are each neutral, and each the lowest that a few starting spins led to. The other methods start from r²SCAN's electronic states, and only rVV10 has long-range dispersion. Nothing relaxes, so it's more than a desorption energy.", "eV": {"r²SCAN": 16.85, "r²SCAN+rVV10": 17.03, "PBEsol": 17.04, "RPBE": 15.32, "HSE06": 17.43}, "the_methods": "agree that it costs energy", "spread_eV": 2.11, "spread_%_of_r²SCAN's": 12.5, "moments_in_r²SCAN_μB": {"free Si": 2, "the slab that is left": 4.0}}, "trials_in_r²SCAN": [{"kick_eV": 21.1, "outcome": "the Si turned back", "after_fs": 116, "steps_calculated": 70, "highest_rise_Å": 4.91, "gained_by_changes_of_spin_state_eV": 0.02, "drift_of_the_total_energy_%_of_the_kick": 0.1}, {"kick_eV": 22.26, "outcome": "Si leaves", "after_fs": 118, "steps_calculated": 76, "highest_rise_Å": 6.29, "kinetic_energy_along_the_normal_eV": 0.98, "binding_that_remains_eV": 0.18, "spare_eV": 0.74, "gained_by_changes_of_spin_state_eV": 0.02, "drift_of_the_total_energy_%_of_the_kick": 0.3}, {"kick_eV": 23.89, "outcome": "Si leaves", "after_fs": 81, "steps_calculated": 68, "highest_rise_Å": 5.9, "kinetic_energy_along_the_normal_eV": 3.17, "binding_that_remains_eV": 0.22, "spare_eV": 2.89, "gained_by_changes_of_spin_state_eV": 0.02, "drift_of_the_total_energy_%_of_the_kick": 0.3}], "the_slowest_flight_that_left": {"about": "In r²SCAN, after the kick of 22.26 eV. The rise, the kinetic energy and the pull are along the normal, for the centre of mass of the kicked atoms with any ligands that hung on them, less any that have broken away. Their moment is that within the PAW spheres, which hold only part of it.", "columns": ["fs", "rise_Å", "kinetic_energy_eV", "the_cell's_potential_energy_eV", "pull_back_eV_per_Å", "moment_μB"], "rows": [[4.44, 0.54, 20.14, 2.12, 5.19, 0.0], [9.16, 1.07, 17.59, 4.41, 3.09, 0.16], [13.32, 1.52, 15.93, 5.78, 5.51, 0.29], [18.73, 2.06, 12.73, 8.17, 5.09, 0.03], [23.74, 2.5, 10.28, 9.95, 5.93, 0.0], [30.65, 3.03, 7.08, 12.57, 5.9, 0.0], [39.12, 3.56, 4.63, 14.97, 3.55, 0.21], [49.34, 4.08, 3.1, 16.81, 2.34, 0.32], [59.2, 4.5, 2.21, 17.39, 1.73, 0.39], [74.84, 5.06, 1.57, 18.12, 0.76, 0.49], [89.36, 5.51, 1.28, 17.95, 0.53, 0.51], [107.17, 6.01, 1.05, 18.3, 0.36, 0.53]], "hardest_pull_eV_per_Å": 6.86, "at_a_rise_of_Å": 1.79, "as_Si_comes_clear": {"angle_from_the_normal_deg": 40, "kinetic_energy_of_its_sideways_motion_eV": 0.69, "kinetic_energy_of_the_slab_eV": 2.48, "largest_move_of_an_atom_of_the_slab_Å": 0.61}}, "least_energy_of_a_particle_that_could_give_the_kick": {"about": "By the kinematics of one elastic head-on collision, from the r²SCAN threshold. They hold only for one direct hit from behind the atom, as by an electron that has crossed a thin foil, and aren't thresholds for a plasma's ions.", "an_ion_eV": {"He": 49.6, "Ne": 22.3, "Ar": 22.4, "Kr": 28.8, "Xe": 37.3}, "an_electron_keV": 227.0}, "tests_of_the_method": {"The frozen removal energy in r²SCAN on a shifted 2×2 mesh": {"eV": 16.86, "difference_eV": 0.01, "difference_%": 0.1}}, "structure": {"about": "In Å, with atoms counted from 0.", "cell": [[11.558, 0.0, 0.0], [-1.572, 11.451, 0.0], [0.0, 0.0, 21.9]], "symbols": ["Si", "Si", "Si", "Si", "Si", "Si", "N", "N", "N", "N", "N", "N", "N", "N", "N", "N", "N", "N", "N", "N", "N", "N", "N", "N", "Si", "Si", "Si", "Si", "Si", "Si", "Si", "Si", "Si", "Si", "Si", "Si", "H", "H", "H", "H", "H", "H", "H", "H", "H", "H", "H", "H", "N", "N", "N", "N", "N", "N", "N", "N", "N", "N", "N", "N", "Si", "Si", "Si", "Si", "Si", "Si", "Si", "Si", "Si", "Si", "Si", "Si", "N", "N", "N", "N", "N", "N", "N", "N", "N", "N", "N", "Si", "Si", "Si", "Si", "Si", "Si", "N", "N", "N", "N", "O", "N", "O", "O"], "positions": [[8.683, 2.225, 3.477], [10.872, 0.317, 3.477], [6.495, 4.134, 3.477], [-0.071, 9.859, 3.477], [2.118, 7.951, 3.477], [4.306, 6.042, 3.477], [5.232, 0.477, 3.956], [5.848, 10.02, 3.956], [3.044, 2.386, 3.956], [8.037, 8.111, 3.956], [10.225, 6.203, 3.956], [0.855, 4.294, 3.956], [7.058, 2.571, 3.975], [9.247, 0.663, 3.975], [4.87, 4.48, 3.975], [9.863, 10.205, 3.975], [0.493, 8.297, 3.975], [2.681, 6.388, 3.975], [3.159, 9.145, 4.179], [5.348, 7.237, 4.179], [0.971, 11.054, 4.179], [7.536, 5.328, 4.179], [9.725, 3.42, 4.179], [0.355, 1.511, 4.179], [2.614, 10.729, 4.629], [4.802, 8.82, 4.629], [1.998, 1.186, 4.629], [6.991, 6.912, 4.629], [9.18, 5.004, 4.629], [-0.19, 3.095, 4.629], [6.138, 1.516, 4.997], [6.754, 11.059, 4.997], [3.95, 3.425, 4.997], [8.943, 9.15, 4.997], [-0.427, 7.242, 4.997], [1.761, 5.333, 4.997], [4.838, 0.961, 3.159], [5.454, 10.504, 3.159], [2.649, 2.87, 3.159], [7.642, 8.595, 3.159], [9.831, 6.686, 3.159], [0.461, 4.778, 3.159], [8.768, 2.326, 2.0], [10.956, 0.417, 2.0], [6.58, 4.234, 2.0], [0.014, 9.96, 2.0], [2.203, 8.051, 2.0], [4.391, 6.142, 2.0], [7.252, 0.59, 5.939], [7.843, 10.107, 5.952], [5.101, 2.541, 5.943], [10.053, 8.228, 5.938], [0.716, 6.355, 5.944], [2.904, 4.443, 5.944], [2.613, 10.75, 6.416], [4.848, 8.861, 6.385], [2.241, 1.368, 6.307], [7.051, 6.944, 6.384], [9.227, 4.986, 6.414], [-0.014, 3.335, 6.308], [3.914, 10.039, 7.366], [6.105, 8.082, 7.279], [3.27, 0.496, 7.401], [8.342, 6.18, 7.364], [10.536, 4.241, 7.399], [1.109, 2.348, 7.146], [7.323, 0.595, 7.719], [7.951, 10.22, 7.699], [5.114, 2.495, 7.703], [10.06, 8.288, 7.718], [0.684, 6.357, 7.705], [2.93, 4.462, 7.661], [8.983, 0.339, 8.162], [4.597, 4.183, 8.131], [0.226, 8.025, 8.094], [2.429, 6.075, 8.131], [2.881, 8.874, 8.333], [5.135, 6.976, 8.341], [0.62, 10.845, 8.421], [7.321, 5.002, 8.329], [4.796, 10.912, 8.389], [9.082, 7.175, 8.388], [-0.203, 5.207, 8.416], [1.242, 9.308, 8.216], [3.481, 7.33, 8.246], [-1.086, 11.253, 8.685], [5.709, 5.386, 8.246], [7.974, 3.438, 8.212], [10.217, 1.398, 8.683], [9.583, 3.03, 8.415], [6.831, 2.266, 8.095], [-1.978, 9.895, 8.161], [0.094, 1.193, 7.767], [1.942, 3.312, 8.2], [4.112, 1.446, 8.415], [6.944, 9.052, 8.238], [11.037, 0.494, 9.897]], "held_atoms": [0, 1, 2, 3, 4, 5, 6, 7, 8, 9, 10, 11, 12, 13, 14, 15, 16, 17, 18, 19, 20, 21, 22, 23, 24, 25, 26, 27, 28, 29, 30, 31, 32, 33, 34, 35, 36, 37, 38, 39, 40, 41, 42, 43, 44, 45, 46, 47], "kicked_atoms": [67], "direction_of_the_kick": [0, 0, 1], "moves_of_over_0.2_Å_by_the_end_of_the_trial_at_22.26_eV": {"N 56": [-0.27, -0.27, 0.05], "N 59": [-0.23, -0.32, 0.05], "Si 61": [0.3, 0.34, -0.3], "Si 62": [-0.16, -0.17, 0.03], "Si 64": [-0.13, -0.18, 0.02], "Si 65": [-0.21, -0.25, 0.05], "Si 67": [0.97, 1.06, 6.29], "Si 71": [-0.18, -0.21, 0.03], "N 72": [-0.25, 0.29, 0.44], "N 73": [-0.18, -0.11, 0.09], "N 74": [0.07, -0.15, 0.16], "N 75": [-0.08, -0.2, 0.09], "N 77": [-0.13, -0.14, -0.24], "N 78": [0.18, -0.08, 0.32], "N 80": [-0.29, 0.15, 0.06], "N 81": [0.21, -0.26, 0.07], "Si 84": [-0.07, -0.19, -0.07], "Si 85": [-0.02, -0.1, 0.41], "Si 86": [-0.18, -0.08, -0.07], "Si 88": [-0.04, -0.04, 0.44], "N 89": [-0.12, 0.11, 0.33], "N 90": [-0.16, 0.04, 0.14], "N 91": [0.27, -0.23, 0.49], "N 92": [-0.03, -0.07, 0.44], "O 93": [-0.17, -0.2, -0.01], "O 96": [-0.08, -0.04, 0.4]}}, "run_times": ["r²SCAN relaxation in VASP (97 atoms): 632 s on 16 vCPUs (AMD EPYC).", "single point in VASP (r²SCAN), 6 runs (96 to 97 atoms): 71 to 2,016 s each on 16 vCPUs (AMD EPYC, Intel Xeon).", "single points of a free atom or molecule in VASP, in several spin states (r²SCAN) (1 atoms): 33 s on 16 vCPUs (AMD EPYC).", "a leg of a r²SCAN trajectory in VASP, 13 runs (97 atoms): 1,586 to 5,270 s each on 16 vCPUs (AMD EPYC, Intel Xeon).", "single points in VASP (r²SCAN, r²SCAN+rVV10, PBEsol, RPBE), 2 runs (96 to 97 atoms): 118 to 360 s each on 16 vCPUs (AMD EPYC, Intel Xeon).", "single points of a free atom or molecule in VASP, in several spin states (r²SCAN, r²SCAN+rVV10, PBEsol, RPBE) (1 atoms): 51 s on 16 vCPUs (AMD EPYC).", "r²SCAN single point in VASP, with Bader's charges by critic2 (97 atoms): 142 s on 16 vCPUs (AMD EPYC).", "single points in VASP (r²SCAN, HSE06), 2 runs (96 to 97 atoms): 219 to 2,659 s each on 16 vCPUs (AMD EPYC).", "single points of a free atom or molecule in VASP, in several spin states (r²SCAN, HSE06) (1 atoms): 46 s on 16 vCPUs (AMD EPYC)."]}